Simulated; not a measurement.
{"material": "amorphous Co₇₀B₁₆W₁₄", "nominal_atomic_percent": {"B": 16.0, "Co": 70.0, "W": 14.0}, "how_its_cells_were_made": "The learned potential PET-OMat-S 1.0 cooled 4 melts of about 100 atoms (starting temperature 3500 to 4100 K) at 97 to 110 K/ps, with its pressure corrected to DFT's, to 45% of their starting temperature, and then to 300 K in a few ps. VASP, in r²SCAN at one k-point, with collinear spin from a ferromagnetic start, then relaxed each glass's atoms and volume at 0 K. So fast a quench leaves more disorder than a real glass has, and the composition may really crystallise or unmix.", "cell": "Number 2 of 4. One cell's values scatter about the glass's.", "atoms_in_the_cell": {"B": 16, "Co": 70, "W": 14}, "structure": {"method": "A learned potential's quench, relaxed in r²SCAN by VASP.", "cubic_cell_side_angstrom": 10.227, "positions_angstrom": {"B": [[7.47, 7.68, 0.55], [7.59, 3.28, 7.08], [5.21, 0.57, 3.68], [3.1, 1.53, 1.63], [10.14, 9.09, 7.78], [2.37, 1.33, 0.02], [3.14, 5.77, 0.79], [7.65, 8.61, 9.02], [6.26, 7.53, 3.85], [7.01, 4.93, 6.88], [8.85, 2.9, 3.9], [6.51, 7.87, 7.81], [9.66, 5.89, 9.28], [2.55, 4.68, 5.12], [0.23, 8.4, 1.7], [0.38, 2.79, 8.0]], "Co": [[9.44, 6.75, 0.93], [1.63, 10.08, 9.05], [8.65, 2.45, 8.53], [2.93, 6.33, 7.45], [4.25, 2.24, 0.07], [4.65, 8.75, 3.77], [7.38, 6.49, 2.35], [8.38, 1.98, 0.6], [10.15, 3.95, 9.73], [10.17, 6.95, 7.61], [10.21, 8.37, 5.56], [9.67, 10.1, 0.82], [1.32, 10.18, 5.44], [4.12, 2.15, 5.17], [9.8, 3.15, 2.07], [8.15, 4.13, 5.28], [0.66, 5.1, 1.93], [6.08, 8.03, 5.83], [0.13, 7.09, 3.37], [4.49, 4.28, 4.19], [8.94, 5.17, 3.24], [9.13, 0.42, 5.26], [8.89, 4.75, 7.75], [1.02, 1.35, 1.89], [8.81, 1.08, 2.85], [5.67, 8.12, 9.65], [8.25, 7.48, 4.46], [0.37, 1.67, 9.79], [2.41, 2.41, 8.38], [3.72, 4.09, 6.67], [8.81, 0.05, 8.82], [4.87, 2.09, 7.72], [2.59, 5.74, 3.16], [1.86, 2.5, 5.93], [4.4, 8.44, 7.54], [0.43, 1.85, 4.15], [7.75, 6.62, 9.07], [6.33, 9.9, 8.08], [7.4, 1.3, 6.74], [5.46, 6.12, 7.59], [6.5, 5.74, 4.86], [7.16, 9.87, 0.33], [6.14, 8.45, 1.93], [2.24, 8.18, 3.51], [0.59, 4.31, 4.44], [9.57, 2.66, 6.16], [0.39, 8.15, 9.64], [3.91, 7.73, 1.65], [8.51, 8.65, 2.21], [1.63, 6.59, 5.38], [5.88, 3.52, 6.01], [4.77, 2.27, 2.73], [1.43, 5.78, 9.6], [1.8, 8.52, 7.38], [6.66, 1.1, 2.03], [9.62, 5.91, 5.55], [6.17, 3.24, 0.73], [4.61, 10.23, 1.57], [6.47, 4.14, 8.71], [6.57, 1.65, 9.3], [2.98, 0.51, 6.98], [4.21, 4.31, 1.72], [7.84, 6.71, 6.7], [8.26, 9.05, 6.75], [6.88, 1.92, 4.44], [0.37, 0.87, 7.36], [3.18, 8.67, 5.59], [1.64, 7.09, 1.36], [5.1, 6.18, 2.88], [0.25, 9.66, 3.32]], "W": [[3.13, 7.59, 9.52], [2.06, 3.5, 0.61], [5.62, 5.9, 0.36], [1.19, 4.66, 7.15], [6.74, 3.93, 2.97], [4.15, 0.03, 9.28], [2.43, 3.14, 3.26], [4.16, 6.45, 5.31], [2.89, 0.48, 3.65], [7.11, 9.67, 4.09], [8.11, 4.69, 0.55], [3.82, 4.59, 9.09], [2.14, 9.55, 1.19], [5.22, 0.14, 5.92]]}}, "density": {"method": "The volume that VASP's r²SCAN gave after the learned potential's quench.", "known_error": "Against 31 measured amorphous metals it was 3% high on average, and its root-mean-square error in a change was 9%.", "g_per_cm3": 10.7}}